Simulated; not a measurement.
{"formula": "Li4Y3BiS8", "space_group": "R-3m", "property": "orbital make-up of the electronic states", "method": {"name": "r²SCAN, with Löwdin's projections of the states", "program": "our DFT code", "known_error": "In our tests on 61 crystals, our DFT code and VASP agreed within 0.05 eV on a centre and 1 point on a share nine times in ten, but another choice of orbitals often changes a share by 10 to 60% of itself, and typically moves a centre by 0.1 eV, or by 0.3 for an early metal's d and 0.7 for a metal's p."}, "notes": ["Our DFT code projects the states on free atoms' orbitals, made orthogonal by Löwdin's method, and our own script averages over energy, so counts and shares are approximate.", "A shell's centre is the mean energy of the middle 80% of its filled states, over all its element's atoms, and its marks are the means around their 10% and 90% points. Its count includes its share of the bonds, so a formally empty shell has one too.", "Energies are from the valence-band top, and states are counted down to −17 eV. A shell may have gaps between its marks, so its centre is a mean and needn't be a level. Weight in a distant band can pull a mark far out, and the centre too.", "The shares of the highest filled and the lowest empty state are means over any states that are degenerate with them. Those within 0.3 eV can differ, since a flatter band nearby can outweigh that state.", "The rest of the states lies in shells that aren't named, such as most elements' outer s, or in no orbital, as between the atoms. Most metals' empty p shells aren't projected on, so their neighbours' counts and shares take in part of that weight.", "The d shell of Y is wide enough to take in part of the neighbours' states, so its weight in the filled states can be too high.", "These states are calculated without spin–orbit coupling, which would split Bi 6p.", "The remaining notes are on the crystal's structure and ground state.", "Without spin–orbit coupling, the gap in r²SCAN of a compound of Pb, Bi or Po can be far wider than the real one, as it is in PbTe and Bi₂Te₃.", "With spin–orbit coupling a gap in r²SCAN is usually too narrow, so it needn't be nearer the real one than the gap without."], "values": {"filled_shells": {"Y 4d": {"electrons_per_atom": 1.8, "centre_eV": null, "lower_mark_eV": null, "upper_mark_eV": -1.3}, "Bi 6s": {"electrons_per_atom": 2.0, "centre_eV": -9.46, "lower_mark_eV": -13.1, "upper_mark_eV": -1.0}, "Bi 6p": {"electrons_per_atom": 2.1, "centre_eV": null, "lower_mark_eV": null, "upper_mark_eV": -2.3}, "S 3p": {"electrons_per_atom": 4.9, "centre_eV": -2.0, "lower_mark_eV": -3.5, "upper_mark_eV": -0.8}}, "shares_within_0.3_eV_of_the_valence_band_top_percent": {"S 3p": 75, "Bi 6s": 14, "Y 4d": 8, "Bi 6p": 1, "the rest": 2}, "shares_within_0.3_eV_of_the_conduction_band_bottom_percent": {"Y 4d": 82, "S 3p": 8, "the rest": 10}, "shares_of_the_highest_filled_state_percent": {"S 3p": 77, "Bi 6s": 15, "Y 4d": 6, "the rest": 2}, "shares_of_the_lowest_empty_state_percent": {"Y 4d": 85, "S 3p": 6, "the rest": 9}}, "structure": {"cell": {"a": 7.86, "c": 18.608}, "sites": [["Li", "3a", 0, 0, 0], ["Li", "9e", 0.5, 0, 0], ["Y", "9d", 0.5, 0, 0.5], ["Bi", "3b", 0, 0, 0.5], ["S", "6c", 0, 0, 0.2494], ["S", "18h", 0.1637, 0.8363, 0.0823]], "relaxed_in": "r²SCAN", "starting_structure": "a calculated one from the Alexandria database"}, "ground_state": {"method": "r²SCAN", "program": "our DFT code", "energy_above_hull_meV_per_atom": 3, "magnetic_order": "none"}, "notes_on_the_results": {"notes": ["Part of Y 4d lies far down, among the s bands, which pull its lower mark down to −11.8 eV, and can pull its centre too, which comes out at −3.45 eV, so neither is given as a value.", "Part of Bi 6p lies far down, among the s bands, which pull its lower mark down to −11.9 eV, and can pull its centre too, which comes out at −4.53 eV, so neither is given as a value."]}, "run_times": {"this_property": ["Our DFT code, r²SCAN single point with density of states (16 atoms, 4×4×4 k-mesh, 9×9×9 k-mesh for the density of states): 9 s on 16 vCPUs (AMD EPYC)."]}}